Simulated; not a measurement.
{"material": "amorphous SiO₂/largely crystalline HfO₂ with an oxide layer of 75% Tb and 25% Ca", "family": "dipole layers between amorphous silica and largely crystalline hafnia", "design": {"dopant": "Tb", "codopant": "Ca", "share": 25}, "added_cations_1e14_per_cm2": {"Ca": 1.81, "Tb": 5.44}, "method": "Learned potentials made this structure. NEP89 quenched the two films, and PET-MAD relaxed them, and then, with every mass set to 25 u, melted the middle of the stack at 5000 K, held it at 3200 K for 4.5 ps, cooled it to 1400 K in 9 ps and then to 100 K, and relaxed it. r²SCAN in our DFT code at 500 eV (PAW, Γ point, dipole correction) then relaxed it for up to 12 steps, towards 0.12 eV/Å. Atoms tagged 0 stayed where the potentials put them, and those tagged 2 moved as one body. The undoped stacks' and crystalline oxides' values were calculated beforehand in our DFT code, with the same PAW files. A threshold shift is the vacuum step of a blank, which is the same stack with a layer of HfO₂, less this stack's. The learned potential is poor for open 4f shells, so it melted Y in place of Tb, and only the DFT relaxation tells the two apart. There Tb is trivalent, with its 4f electrons held in the core, so their levels are left out of the gap.", "check_against_measurements": "This method missed its check: for six elements, differences between mean shifts were 0.32 V off, where 0.25 was allowed and predicting no change gives 0.44. That supports a large change's direction, and not its size. The other quantities are unchecked. No measured shift was compared for Ca. No measured shift was compared for Tb.", "limits": "There is no silicon channel, gate metal or fixed charge, and the layer was put at the interface by hand. The potentials have no explicit long-range electrostatics. PET-MAD's energies favour large dipoles more than r²SCAN's do, so it probably exaggerates differences between layers. The slab's free faces can set its gap. The melt's height is fixed by an assumed volume for each oxide, which the added thickness mostly repeats.", "note": "This is one small glass. Its step scatters from glass to glass by 0.6 to 1.2 V, depending on the layer, so only the mean of many is a prediction. A state's shares are as our DFT code divides it among the atoms, and another division would give other shares.", "caution": "Some of these results are doubtful; see the notes after them.", "zero_of_the_shifts": "The blank only adds HfO₂ to HfO₂, which should shift nothing, yet its vacuum step lies 0.26 ± 0.05 V from that of the stack with no layer, for an unknown cause. So the zero of these shifts is unsure by about that much, and those from the blank were mostly more negative than the measured ones.", "threshold_shift_of_all_cells_V": {"mean": -0.544, "standard_error": 0.074, "cells": 127, "mean_from_the_stack_with_no_layer": -0.282}, "r2SCAN": {"vacuum_step_hafnia_less_silica_eV": -0.02, "slab_gap_eV": 4.085, "highest_filled_state_shares": {"O": 0.95, "Si": 0.0, "Hf": 0.05, "Ca": 0.0, "Tb": 0.0}, "lowest_empty_state_shares": {"O": 0.7, "Si": 0.21, "Hf": 0.01, "Ca": 0.03, "Tb": 0.06}, "threshold_shift_V": -0.987, "largest_force_left_eV_per_angstrom": 0.085, "dopants": {"Ca": {"effective_coordination_number": 4.77, "oxygen_bond_angstrom": 2.31, "share_of_its_oxygens_on_Si": 0.45, "share_of_its_oxygens_on_Hf": 0.55}, "Tb": {"effective_coordination_number": 4.87, "oxygen_bond_angstrom": 2.245, "share_of_its_oxygens_on_Si": 0.42, "share_of_its_oxygens_on_Hf": 0.62}}, "Si_O_Si_bridges": 42, "oxygens_on_one_Si": 12, "O_O_bonds": 0}, "structure_from_the_learned_potentials": {"cell_angstrom": [10.5, 10.5, 29.0], "elements": "O Si O Si O O O O O O Si O Si O O O O Si O Si O O O Si O O Si O O O O Si Si Si O O Si O Si O O O O O O O Si Si Si O Si O Si Si O Si O O O O Si O Si Si O O O O O O Si O O Hf O O Hf Hf Hf Hf O Hf O O Hf O Hf Hf Hf Hf O Hf O O O Hf O O Hf Hf O O O O O O O O O O O Hf Hf O O O O O Hf O Hf Hf O Hf Hf O O O Hf O O O O O O O Hf O O O O O O O Ca O Tb O Tb O O O Tb Ca Tb Tb O O Tb O O O O", "tags": "0111001110100100101001000110011000001110001100011101000001111011111110112112122221121222211112211221122221221212112122212112111222211211111212111111111111111111111", "positions_angstrom": [[3.092, 1.121, 7.566], [0.733, 7.936, 11.833], [5.517, 5.896, 9.231], [5.947, 8.451, 10.867], [2.183, 6.984, 5.774], [3.866, 6.94, 7.815], [1.542, 1.977, 9.79], [10.377, 7.757, 10.415], [2.008, 8.982, 11.687], [9.058, 6.115, 8.484], [3.122, 9.688, 10.632], [5.565, 9.463, 7.407], [1.804, 0.98, 8.531], [0.514, 5.32, 9.985], [3.583, 2.873, 5.751], [0.832, 9.074, 6.413], [7.421, 2.496, 10.855], [8.568, 6.41, 6.973], [2.215, 10.061, 9.311], [7.041, 9.083, 7.969], [3.903, 4.361, 8.049], [0.356, 6.503, 15.224], [1.005, 6.893, 8.086], [4.42, 4.039, 6.534], [9.868, 6.897, 6.084], [4.369, 8.599, 10.423], [6.604, 3.256, 12.118], [9.535, 0.22, 5.405], [8.294, 2.97, 8.034], [10.465, 2.126, 12.221], [3.685, 0.475, 11.35], [8.001, 0.454, 5.937], [0.483, 0.132, 6.139], [3.167, 1.306, 5.96], [6.786, 10.088, 5.2], [8.024, 4.979, 6.35], [1.725, 5.355, 11.031], [7.306, 4.366, 13.041], [0.346, 2.474, 13.811], [7.524, 7.674, 7.215], [7.779, 2.079, 5.759], [0.487, 0.898, 7.586], [6.901, 8.839, 9.578], [6.393, 6.838, 11.353], [7.997, 10.326, 7.467], [5.934, 3.531, 6.741], [3.774, 6.914, 6.17], [8.256, 3.305, 9.677], [0.573, 2.735, 10.853], [1.407, 6.46, 12.145], [7.532, 3.424, 6.683], [5.478, 4.237, 11.305], [3.947, 5.738, 8.922], [5.308, 9.598, 5.81], [4.627, 8.132, 5.459], [0.841, 7.464, 6.562], [4.285, 0.281, 5.393], [7.711, 4.806, 10.031], [6.28, 9.157, 12.255], [10.499, 8.523, 13.126], [9.106, 0.595, 15.577], [4.343, 5.45, 5.706], [10.409, 6.601, 9.241], [6.306, 5.418, 10.511], [9.809, 3.145, 9.991], [2.639, 4.97, 15.449], [1.736, 3.793, 11.485], [3.089, 5.737, 10.262], [7.405, 7.345, 15.316], [1.712, 0.873, 5.328], [0.952, 5.032, 15.365], [5.747, 2.146, 12.926], [3.789, 3.044, 21.794], [3.848, 10.123, 16.318], [2.619, 3.186, 18.158], [8.989, 8.291, 23.748], [8.726, 9.953, 18.916], [10.286, 3.04, 23.376], [2.375, 8.292, 22.276], [5.038, 3.04, 23.378], [6.51, 10.04, 21.986], [6.513, 1.511, 17.836], [5.064, 8.516, 16.271], [9.038, 6.539, 21.791], [6.409, 4.812, 18.319], [8.989, 1.293, 23.748], [10.286, 6.539, 23.376], [10.287, 10.039, 23.377], [7.623, 1.29, 22.273], [1.142, 4.831, 18.581], [2.773, 8.19, 20.159], [3.979, 3.041, 19.672], [2.491, 8.551, 15.831], [9.038, 10.039, 21.791], [3.74, 8.293, 23.752], [3.768, 6.793, 15.953], [4.513, 6.509, 14.191], [3.74, 4.797, 23.752], [2.374, 4.793, 22.277], [3.826, 6.538, 19.666], [8.654, 8.669, 17.322], [0.93, 4.79, 23.799], [3.74, 1.293, 23.751], [8.99, 4.792, 23.749], [1.261, 6.542, 21.988], [2.761, 6.33, 17.928], [9.04, 3.04, 21.79], [6.183, 8.289, 23.796], [8.059, 1.226, 19.895], [6.511, 3.04, 21.988], [0.524, 4.054, 14.106], [5.037, 10.039, 23.378], [1.579, 1.177, 18.435], [5.355, 7.698, 19.073], [6.182, 1.29, 23.799], [5.33, 1.097, 16.202], [1.26, 3.04, 21.989], [1.261, 10.042, 21.988], [7.624, 4.79, 22.273], [5.062, 4.816, 19.782], [2.373, 1.292, 22.277], [9.026, 6.453, 19.652], [8.21, 8.322, 20.056], [7.623, 8.291, 22.273], [6.712, 7.914, 17.318], [2.543, 4.804, 20.167], [7.766, 6.293, 18.065], [3.789, 10.041, 21.793], [5.037, 6.539, 23.377], [6.51, 6.54, 21.986], [3.789, 6.543, 21.792], [7.714, 4.787, 20.135], [5.416, 5.986, 16.931], [0.932, 8.29, 23.8], [3.169, 10.056, 18.239], [2.594, 1.461, 20.142], [8.984, 3.069, 19.653], [1.794, 1.729, 13.892], [0.171, 6.704, 18.6], [0.932, 1.29, 23.8], [0.225, 10.2, 18.757], [6.182, 4.789, 23.798], [5.267, 1.468, 19.488], [3.834, 10.396, 14.286], [3.503, 2.295, 12.317], [0.508, 4.355, 16.756], [9.424, 8.095, 15.243], [5.164, 3.246, 17.662], [5.985, 0.132, 13.791], [2.365, 1.168, 16.499], [7.94, 10.343, 14.731], [10.422, 10.093, 15.535], [3.515, 2.985, 16.228], [1.521, 8.369, 18.14], [6.483, 6.345, 13.68], [1.675, 9.936, 14.09], [8.506, 0.907, 17.081], [10.189, 4.722, 19.951], [4.67, 9.78, 19.756], [7.675, 3.236, 18.068], [0.157, 2.546, 18.765], [9.656, 1.918, 14.761], [6.555, 9.944, 18.286]]}, "structure_after_r2SCAN": {"cell_angstrom": [10.5, 10.5, 29.0], "elements": "O Si O Si O O O O O O Si O Si O O O O Si O Si O O O Si O O Si O O O O Si Si Si O O Si O Si O O O O O O O Si Si Si O Si O Si Si O Si O O O O Si O Si Si O O O O O O Si O O Hf O O Hf Hf Hf Hf O Hf O O Hf O Hf Hf Hf Hf O Hf O O O Hf O O Hf Hf O O O O O O O O O O O Hf Hf O O O O O Hf O Hf Hf O Hf Hf O O O Hf O O O O O O O Hf O O O O O O O Ca O Tb O Tb O O O Tb Ca Tb Tb O O Tb O O O O", "tags": "0111001110100100101001000110011000001110001100011101000001111011111110112112122221121222211112211221122221221212112122212112111222211211111212111111111111111111111", "positions_angstrom": [[3.092, 1.121, 7.566], [0.866, 7.903, 11.788], [5.524, 5.837, 9.206], [6.061, 8.419, 10.847], [2.183, 6.984, 5.774], [3.866, 6.94, 7.815], [1.6, 2.013, 9.728], [10.436, 7.734, 10.414], [2.173, 8.887, 11.597], [9.058, 6.115, 8.484], [3.217, 9.688, 10.566], [5.565, 9.463, 7.407], [1.804, 0.98, 8.531], [0.526, 5.277, 9.945], [3.583, 2.873, 5.751], [0.832, 9.074, 6.413], [7.434, 2.409, 10.793], [8.568, 6.41, 6.973], [2.236, 10.049, 9.282], [7.041, 9.083, 7.969], [3.903, 4.361, 8.049], [1.083, 6.211, 15.148], [1.005, 6.893, 8.086], [4.42, 4.039, 6.534], [9.868, 6.897, 6.084], [4.496, 8.624, 10.382], [6.734, 3.223, 12.087], [9.535, 0.22, 5.405], [8.294, 2.97, 8.034], [10.691, 1.909, 12.2], [3.719, 0.505, 11.266], [8.001, 0.454, 5.937], [0.483, 0.132, 6.139], [3.167, 1.306, 5.96], [6.786, 10.088, 5.2], [8.024, 4.979, 6.35], [1.735, 5.306, 10.997], [7.585, 4.307, 12.883], [0.699, 2.269, 13.75], [7.524, 7.674, 7.215], [7.779, 2.079, 5.759], [0.487, 0.898, 7.586], [6.993, 8.843, 9.559], [6.495, 6.799, 11.254], [7.997, 10.326, 7.467], [5.934, 3.531, 6.741], [3.774, 6.914, 6.17], [8.296, 3.253, 9.671], [0.643, 2.662, 10.856], [1.446, 6.398, 12.115], [7.532, 3.424, 6.683], [5.562, 4.187, 11.308], [3.947, 5.738, 8.922], [5.308, 9.598, 5.81], [4.627, 8.132, 5.459], [0.841, 7.464, 6.562], [4.285, 0.281, 5.393], [7.744, 4.751, 9.988], [6.514, 9.078, 12.21], [10.719, 8.48, 13.11], [9.605, 0.277, 15.506], [4.343, 5.45, 5.706], [10.418, 6.582, 9.242], [6.344, 5.37, 10.468], [9.83, 3.077, 10.067], [3.16, 4.466, 15.184], [1.784, 3.753, 11.434], [3.102, 5.729, 10.255], [7.997, 7.085, 15.186], [1.712, 0.873, 5.328], [1.497, 4.679, 15.207], [5.903, 2.162, 12.977], [4.403, 2.555, 21.547], [4.412, 9.626, 16.131], [3.183, 2.7, 17.878], [9.604, 7.801, 23.501], [9.324, 9.511, 18.835], [10.9, 2.55, 23.13], [2.989, 7.802, 22.029], [5.652, 2.55, 23.131], [7.124, 9.55, 21.739], [7.076, 1.049, 17.674], [5.596, 8.014, 16.1], [9.653, 6.05, 21.544], [6.955, 4.358, 18.02], [9.603, 0.803, 23.501], [10.9, 6.05, 23.129], [10.902, 9.549, 23.13], [8.237, 0.8, 22.026], [1.704, 4.339, 18.372], [3.381, 7.711, 19.911], [4.551, 2.559, 19.413], [3.02, 8.179, 15.664], [9.652, 9.549, 21.544], [4.354, 7.803, 23.505], [4.25, 6.357, 15.762], [4.868, 6.206, 13.942], [4.354, 4.307, 23.505], [2.988, 4.304, 22.03], [4.395, 6.036, 19.435], [9.268, 8.244, 17.236], [1.545, 4.301, 23.552], [4.354, 0.804, 23.504], [9.604, 4.302, 23.502], [1.875, 6.052, 21.74], [3.314, 5.846, 17.695], [9.654, 2.551, 21.543], [6.797, 7.8, 23.549], [8.603, 0.783, 19.72], [7.126, 2.55, 21.741], [0.822, 3.863, 13.945], [5.652, 9.55, 23.13], [2.139, 0.718, 18.19], [5.926, 7.157, 18.809], [6.796, 0.8, 23.552], [5.916, 0.618, 16.009], [1.875, 2.551, 21.742], [1.875, 9.552, 21.741], [8.238, 4.3, 22.026], [5.639, 4.336, 19.503], [2.987, 0.802, 22.03], [9.584, 5.976, 19.41], [8.742, 7.822, 19.854], [8.237, 7.801, 22.026], [7.312, 7.51, 17.148], [3.134, 4.304, 19.915], [8.328, 5.837, 17.8], [4.403, 9.552, 21.546], [5.651, 6.05, 23.13], [7.124, 6.05, 21.739], [4.404, 6.053, 21.545], [8.287, 4.319, 19.875], [5.941, 5.443, 16.57], [1.546, 7.801, 23.553], [3.734, 9.636, 18.032], [3.159, 1.006, 19.889], [9.548, 2.614, 19.41], [2.188, 1.608, 13.764], [0.751, 6.237, 18.409], [1.546, 0.8, 23.554], [0.807, 9.75, 18.607], [6.796, 4.299, 23.552], [5.841, 0.988, 19.299], [4.34, 10.101, 14.142], [3.718, 2.398, 12.162], [1.015, 3.955, 16.553], [10.056, 7.732, 15.202], [5.719, 2.74, 17.437], [6.455, 0.107, 13.739], [2.876, 0.66, 16.218], [8.415, 10.154, 14.615], [10.926, 9.808, 15.48], [4.086, 2.488, 15.936], [2.081, 7.917, 17.965], [6.879, 6.305, 13.559], [2.167, 9.821, 14.038], [9.064, 0.47, 17.037], [10.75, 4.25, 19.726], [5.255, 9.272, 19.534], [8.228, 2.785, 17.829], [0.733, 2.108, 18.524], [10.13, 1.668, 14.788], [7.125, 9.466, 18.101]]}, "notes_on_the_results": {"known_limit": "Where our DFT code holds a lanthanide's 4f shell in the core, it uses pslibrary's PAW files with an added f projector. That projector was set by agreement with VASP, so a repeat in VASP isn't wholly independent. "}, "run_times": ["melt and quench of 2 cells with the learned potential PET-MAD, 64 runs (163 atoms): 2,043 to 5,479 s each on 4 vCPUs (AMD EPYC, Intel Xeon).", "r²SCAN relaxation in our DFT code, 127 runs (163 atoms): 131 to 1,026 s each on 16 vCPUs (AMD EPYC, Intel Xeon).", "HSE06 single point in our DFT code, 4 runs (163 atoms): 568 to 912 s each on 16 vCPUs (AMD EPYC, Intel Xeon)."]}